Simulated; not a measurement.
{"formula": "NiTiO3", "space_group": "R-3", "property": "relaxed structure and ground state", "method": {"name": "r²SCAN", "program": "ABINIT 10.8.3", "in_general": "The crystal is relaxed with density functional theory in ABINIT, a plane-wave PAW code, using r²SCAN, a meta-GGA functional, with spin. DFT starts from a learned potential's guess (PET-MAD or PET-OMat) where that lies near the starting structure, and from the starting structure too where the guess goes far. A few collinear magnetic orders are tried wherever a moment survives, and the relaxation keeps the starting symmetry unless such an order lowers it. All this is at 0 K, for perfectly ordered crystals, without zero-point energy, spin–orbit coupling, a Hubbard U or long-range dispersion forces. ABINIT's PAW files are the JTH set, which was made with PBE.", "caveats": ["With this program's PAW files, the formation energies of some oxides, nitrides and fluorides lay 0.04 to 0.07 eV per atom from another program's in tests."]}, "caution": "Some of these results are doubtful; see the notes after them.", "values": {"volume_Å3_per_atom": 10.03, "density_g_per_cm3": 5.12, "formation_energy_eV_per_atom": -2.476, "band_gap_eV": 2.37, "least_direct_gap_eV": 2.38, "magnetic_order": "antiferromagnetic", "net_spin_moment_μB_per_formula_unit": 0.0, "largest_atomic_spin_moment_μB": 1.63}, "structure": {"cell": {"a": 5.029, "c": 13.742}, "sites": [["Ni", "6c", 0, 0, 0.1507], ["Ti", "6c", 0, 0, 0.3568], ["O", "18f", 0.014, 0.6994, 0.2527]], "relaxed_in": "r²SCAN", "starting_structure": "a measured one from the Crystallography Open Database", "before_relaxation": {"space_group": "R-3", "cell": {"a": 5.032, "c": 13.792}, "sites": [["Ni", "6c", 0, 0, 0.1494], ["Ti", "6c", 0, 0, 0.3555], ["O", "18f", 0.0178, 0.7027, 0.2545]]}}, "measured": ["Measured at an unlisted temperature: a = 5.032 Å and c = 13.792 Å (Liferovich and Mitchell, Physics and Chemistry of Minerals, 2005; COD 9007389). The relaxed volume is 0.5% smaller. In the measured cell, the relaxed fractional coordinates put every atom within 0.04 Å of its measured place."], "notes_on_the_results": {"notes": ["Relaxed NiTiO₃: space group R-3, 10 atoms in the primitive cell, 10.03 Å³ per atom, 5.12 g/cm³", "Neighbours: Ni has 6 O (3 at 2.04 and 3 at 2.09 Å) [NiO₆ octahedron, angles 80 to 100°]. Ti has 6 O (3 at 1.87 and 3 at 2.11 Å) [TiO₆ octahedron, uneven bonds, angles 79 to 104°]. O has 2 Ti at 1.87 and 2.11 Å and 2 Ni at 2.04 and 2.09 Å. The shortest Ni–Ti distance is 2.83 Å, Ni–Ni 2.94 Å and Ti–Ti 2.97 Å.", "Formation energy: −2.476 eV per atom, from ferromagnetic fcc Ni (space group Fm-3m), ω-Ti (space group P6/mmm, lower in r²SCAN than its usual form) and O₂ molecules.", "Magnetism: antiferromagnetic, with no net moment. Spins are opposed in all of the Ni–Ni pairs at 2.94 Å and in all at 4.14 Å. The spins form alternating (012) layers, 1.5 to 2.2 Å apart. The moments within atomic spheres, whose radii are about 0.4 of each atom's shortest bond and so grow with it, are Ni ±1.63 μB.", "No state is clearly lower than this one, of those found from nine collinear starts. On the structure relaxed from parallel spins, rougher runs with fewer k-points give the states these energies in meV per Ni, by the share of Ni–Ni pairs that are opposed: none at 2.94 Å and all at 4.14 Å, −3.6; 2/3 at 2.94 Å and none at 4.14 Å, −3.0; this order (all at 2.94 Å and all at 4.14 Å), −2.6; 1/3 at 2.94 Å and all at 4.14 Å, −1.7; parallel, 0. With the full k-points, and relaxed only where that promised a gain, this state lies 2.5 meV per Ni below parallel spins. This order promised next to none, so its structure is the one to which the parallel start relaxed. The order that is lowest in the list has no final run to set against this one, so the pattern of the opposed spins is in doubt. The list leaves out further states, from −1.7 up.", "Band gap (r²SCAN): 2.37 eV, indirect, from a point near k = (0.12, 0.38, 0.62) to the zone-boundary point k = (0, 0.5, 1). At their nearest, the two edges' k-points lie 0.25 Å⁻¹ apart. The least direct gap is 2.38 eV, at the zone-boundary point k = (0, 0.5, 1). Here k is in the reciprocal axes of the conventional cell."], "on_the_method": {"caveats": ["This order promised next to none, so its structure is the one to which the parallel start relaxed. The order that is lowest in the list has no final run to set against this one, so the pattern of the opposed spins is in doubt."]}}, "run_times": {"this_calculation": ["ABINIT, r²SCAN single point, 14 runs: from 66 s (10 atoms, 50 k-points, light settings) to 29 min (20 atoms, 108 k-points, spin-polarised) on 16 vCPUs, summing to 97 min.", "The learned potential PET-OMat, finite-difference Hessian to precondition DFT's relaxation (10 atoms): 9 s on 4 vCPUs (AMD EPYC).", "ABINIT, r²SCAN relaxation (10 atoms, 4×4×4 k-mesh, spin-polarised, 2 steps): 5.6 min on 16 vCPUs (AMD EPYC).", "ABINIT, r²SCAN single point with band energies (10 atoms, 6×6×6 k-mesh, bands at 113 k-points, spin-polarised): 6.1 min on 16 vCPUs (Intel Xeon).", "Together these used 29 vCPU-hours."]}}